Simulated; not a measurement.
{"step": "Ru(Me-amd)2(CO)2* → Ru(CH3NC(CH3)NCH2)(Me-amd)(CO)2* + H*", "abbreviations": {"Me-amd": "N,N'-dimethylacetamidinate, C4H9N2"}, "face": "RuAl(110)", "about": "Part of a network of reactions for the thermal atomic layer deposition of RuAl on itself. The slab was cut from the crystal at rev-vdW-DF2's lattice (a = 2.993 Å), and is 6.3 Å thick, with its lowest 50% of atoms held and Al and Ru outermost. In rev-vdW-DF2 its surface energy is 42% above that of the lowest face that was tried, (100), at chemical potentials midway between those of the film's equilibria with its two neighbouring solids. In rev-vdW-DF2's tests of this slab with Cl, CO and an adatom, a finer k-mesh than the energies' moved an energy of adsorption by up to 0.007 eV (0.4%), a wider cell (where the site was the same) by 0.01 eV (0.6%), and more held layers by 0.05 eV (2.7%), where the percentages are of those energies' mean size. The clean slab has no moment in rev-vdW-DF2, but r²SCAN+rVV10 has a magnetic state that is 1 meV an atom lower, which isn't used.", "method": "Plane-wave PAW DFT in our DFT code. rev-vdW-DF2 made the structures and vibrations, from starts that learned potentials proposed, and r²SCAN+rVV10, optB88-vdW and RPBE are single points on those structures. optB88-vdW is close kin to rev-vdW-DF2, so their agreement shows little, and RPBE has no dispersion, so it binds large fragments too weakly. A star marks what is adsorbed. Each fragment is alone in its cell on a clean face, where a film that grows is crowded and rough. Energies are electronic, with no zero-point energy unless they say so. The slab is Al56Ru56, with its lowest 56 atoms held, in a cell of 1.77 nm² by 25 Å, with a dipole correction. Its k-mesh is 2×2 shifted for structures and 3×3 shifted for energies, which are extrapolated from a Gaussian smearing of 0.2 eV. Each energy had a search for lower electronic states. rev-vdW-DF2's also tested for a magnet, and the other methods have spin only where it found one. Wavenumbers are with the slab held still, so by the reduced mass the stretch of a bond to one of its atoms is too low, by up to about half where that atom is much the lighter. Reactants and products are each at their lowest found, and apart, from runs that aren't among those timed here. For a metal complex that any cycle doses, a whole silane, H2, O2, O3 and N2O, that is only among the forms in which it lands from the gas. Free molecules and solids were relaxed in rev-vdW-DF2 too, in cells and meshes of their own, and each method has one cutoff for them and the slab. Atoms count as bonded within 1.22 times the sum of their covalent radii plus 0.1 Å, and hollows of different stacking aren't told apart.", "search": "The learned potential PET-MAD began 18 scans and 40 guesses with the bonds half made, and refined the lowest, which it also tried at 24 other places. Another learned potential climbed from 32 copies of the lowest tops. DFT tried 3 of the lowest paths, and a lower one may exist. Moves between sites and conformers are taken to be faster than the step. One calculator jumped between all these structures, which is the likely cause of any warning on its trajectory's energy.", "known_errors": ["Against 15 barriers of small molecules on Ru, Rh, Ir and NiAl, derived from measurements (three are those of functionals that match molecular beams, one of them RPBE), the mean absolute error was 0.41 eV (46% of the mean size) in rev-vdW-DF2, 0.50 (55%) in r²SCAN+rVV10, 0.35 (39%) in optB88-vdW and 0.16 (18%) in RPBE. On average rev-vdW-DF2 put the 7 from the gas 0.56 eV (77%) too low, the 5 splittings on the surface 0.29 eV (31%) too low and the 3 recombinations 0.28 eV (22%) too high. In rev-vdW-DF2, 29 differences between them of over 0.2 eV (0.87 on average) were 58% off, and 86% had the right sign. So rev-vdW-DF2 missed our pass mark (0.2 eV and 25%, with differences under 50% off and 85% right in sign). RPBE met it. Trends between faces are barely tested. No measured case had a halogen, a precursor or a large ligand, or was on Mo or a silicide.", "In all 26 whole reactions that were checked against tabulated enthalpies (of metal halides, carbonyls and RuO₄), all four methods put the way from the gaseous precursor to the film too far uphill, by a mean 1.6 to 1.9 eV a molecule (47% to 57% of the mean size). Their spread doesn't show this error, and how it's shared among the steps is unknown.", "A random 162 steps were searched again on PET-MAD alone, about three times as hard and from another seed. In rev-vdW-DF2 its top was over 0.1 eV lower (about 14% of a typical barrier) in 24, and that much higher in 11. Only 10 of the lower ones were converged saddles that lead to the products, and those were at most 0.5 eV lower.", "As a test of the program alone, VASP made r²SCAN+rVV10 single points on the same structures for 1099 steps of smaller fragments without spin. Its barriers differed from our DFT code's by a mean 0.004 eV (0.6% of their mean size), and by at most 0.03."], "outcome": "The top is a saddle that was converged on DFT's forces, with a negative curvature along its mode. DFT relaxations from its two sides gave the structures before and after it. Those could stop at 0.05 eV/Å, so either may be a shelf and no true minimum.", "top_above_the_reactants_eV": {"rev-vdW-DF2": 0.3, "r²SCAN+rVV10": 0.3, "optB88-vdW": 0.39, "RPBE": 0.38, "range": "0.09 eV, 26% of their mean size (0.09 eV without RPBE)"}, "top_above_the_free_molecule_eV": {"rev-vdW-DF2": -3.99, "r²SCAN+rVV10": -4.59, "optB88-vdW": -3.76, "RPBE": -0.27, "range": "4.32 eV, 137% of their mean size (0.83 eV without RPBE)", "signs": "agree"}, "reaction_energy_eV": {"rev-vdW-DF2": -0.76, "r²SCAN+rVV10": -0.97, "optB88-vdW": -0.6, "RPBE": -0.89, "range": "0.37 eV, 46% of their mean size (0.37 eV without RPBE)", "signs": "agree"}, "rates": {"about": "By transition-state theory, at kT/h over the highest in free energy of the top and the two sides, with no tunnelling, diffusion or count of equivalent paths. Where two fragments meet, a constant is per site, and is to be multiplied by both coverages. The adsorbate's atoms vibrate harmonically on a rigid slab, with imaginary modes and those under 50 cm⁻¹ raised to that, which understates the entropy of what is loosely bound.", "°C": [200, 300, 400], "forward": {"rev-vdW-DF2_zero_point_change_to_the_top_eV": -0.15, "rev-vdW-DF2_prefactor_over_the_top_at_300_°C_per_s": "4.3e+12", "log10_rate_constant_per_s": {"rev-vdW-DF2": [10.9, 11.3, 11.5], "r²SCAN+rVV10": [11.0, 11.3, 11.6], "optB88-vdW": [9.9, 10.5, 10.8], "RPBE": [10.1, 10.6, 11.0], "range": [1.1, 0.8, 0.8], "range_without_RPBE": [1.1, 0.8, 0.8]}}, "backward": {"rev-vdW-DF2_zero_point_change_to_the_top_eV": 0.07, "rev-vdW-DF2_prefactor_over_the_top_at_300_°C_per_s": "2.1e+12", "log10_rate_constant_per_s": {"rev-vdW-DF2": [0.2, 2.4, 3.8], "r²SCAN+rVV10": [-2.0, 0.5, 2.3], "optB88-vdW": [1.0, 2.9, 4.3], "RPBE": [-1.9, 0.6, 2.3], "range": [3.0, 2.4, 2.0], "range_without_RPBE": [3.0, 2.4, 2.0]}}, "from_the_gas": {"about": "Of an ideal gas that is trapped at every collision, and then either leaves or takes this step, on 15 sites a nm².", "collisions_per_site_and_s_at_10_Pa": [4500.0, 4100.0, 3700.0], "log10_chance_per_collision": {"rev-vdW-DF2": [0.0, 0.0, 0.0], "r²SCAN+rVV10": [0.0, 0.0, 0.0], "optB88-vdW": [0.0, 0.0, 0.0], "RPBE": [-8.7, -9.4, -9.9], "range": [8.7, 9.4, 9.9], "range_without_RPBE": [0.0, 0.0, 0.0]}}}, "in_rev-vdW-DF2": {"apart": {"Ru(Me-amd)2(CO)2*": "Ru to 2 Al and 2 Ru; N to 1 Ru (×3); N to 1 Al; C to 1 Ru; C to 1 Al and 2 Ru; O to 1 Ru", "Ru(CH3NC(CH3)NCH2)(Me-amd)(CO)2*": "Ru to 2 Al and 2 Ru; C to 2 Ru; H to 1 Ru; N to 1 Ru (×3); C to 1 Al and 2 Ru (×2); O to 1 Ru (×2)", "H*": "H to 2 Ru"}, "along_the_path": {"before": {"eV_against_the_top_on_the_structures_mesh": -0.31, "parting_C13–H14_Å": 1.12, "bonded": "Ru to 2 Al and 2 Ru; N to 1 Ru (×3); N to 1 Al; C to 1 Ru; C to 1 Al and 2 Ru; O to 1 Ru"}, "top": {"eV_against_the_top_on_the_structures_mesh": 0.0, "parting_C13–H14_Å": 1.46, "bonded": "Ru to 2 Al and 2 Ru; N to 1 Ru (×3); N to 1 Al; C to 1 Ru (×2); H to 2 Ru; C to 1 Al and 2 Ru; O to 1 Ru"}, "after": {"eV_against_the_top_on_the_structures_mesh": -0.33, "parting_C13–H14_Å": 2.15, "bonded": "Ru to 2 Al and 2 Ru; N to 1 Ru (×3); N to 1 Al; C to 1 Ru (×2); H to 1 Al and 2 Ru; C to 1 Al and 2 Ru; O to 1 Ru"}}, "at_the_top": {"bonds_to_the_slab_Å": {"Ru1–Al(s)": [2.56, 2.8], "Ru1–Ru(s)": [2.85, 3.06], "N6–Ru(s)": [2.12], "N12–Al(s)": [1.99], "C13–Ru(s)": [2.33], "H14–Ru(s)": [1.74, 2.0], "N21–Ru(s)": [2.2], "C22–Ru(s)": [2.18], "N27–Ru(s)": [2.1], "C34–Ru(s)": [1.97, 2.37], "C34–Al(s)": [2.48], "O35–Ru(s)": [2.25]}, "own_bonds_Å": {"C2–N6": 1.47, "N6–C7": 1.31, "C7–C8": 1.51, "Ru1–N12": 2.21, "C7–N12": 1.4, "N12–C13": 1.48, "Ru1–N21": 2.2, "C17–N21": 1.47, "N21–C22": 1.41, "C22–C23": 1.51, "Ru1–N27": 2.13, "C22–N27": 1.46, "N27–C28": 1.47, "Ru1–C32": 1.88, "C32–O33": 1.16, "Ru1–C34": 2.13, "C34–O35": 1.24}, "bader_charge_e": -1.89, "bader_charges_e": {"Ru1": 0.54, "C2": 0.3, "N6": -1.1, "C7": 0.96, "C8": 0.02, "N12": -1.25, "C13": 0.12, "C17": 0.3, "N21": -1.05, "C22": 0.54, "C23": 0.03, "N27": -0.96, "C28": 0.32, "C32": 0.87, "O33": -1.13, "C34": 0.38, "O35": -1.1}, "work_function_eV": {"clean": 4.91, "with_it": 4.11}, "d_band_centre_of_the_bonded_atoms_when_clean_eV": -0.83, "largest_move_of_a_slab_atom_Å": 0.26, "wavenumbers_cm-1": "852i 57 67 82 89 118 120 134 140 150 154 172 178 192 207 216 229 253 258 264 267 278 284 297 309 317 320 347 365 374 375 386 403 423 448 456 472 496 511 534 551 560 580 600 621 681 727 774 831 875 932 988 1001 1007 1009 1058 1075 1078 1083 1088 1091 1099 1112 1126 1137 1184 1267 1277 1348 1351 1376 1379 1390 1391 1407 1409 1414 1424 1424 1430 1436 1438 1447 1453 1457 1529 1579 1926 2889 2901 2916 2919 2929 2944 2945 2985 2988 2992 2996 3006 3021 3032 3045 3068 3089", "structure_Å": "Ru1 0.00 0.00 2.10; C2 1.94 4.54 3.01; H3 1.81 4.35 4.09; H4 1.16 5.24 2.68; H5 2.91 5.03 2.85; N6 1.88 3.32 2.19; C7 2.01 2.16 2.80; C8 2.28 2.03 4.28; H9 2.42 0.98 4.55; H10 3.17 2.60 4.59; H11 1.42 2.41 4.87; N12 1.98 1.00 2.03; C13 3.20 0.18 2.23; H14 3.01 -0.82 1.20; H15 4.06 0.80 2.54; H16 3.07 -0.64 2.95; C17 -2.71 -1.50 2.95; H18 -2.33 -2.49 2.68; H19 -2.40 -1.28 3.98; H20 -3.81 -1.51 2.89; N21 -2.15 -0.49 2.04; C22 -2.56 0.84 2.16; C23 -3.63 1.22 3.17; H24 -3.97 2.25 3.01; H25 -4.50 0.56 3.05; H26 -3.25 1.12 4.20; N27 -1.35 1.65 2.10; C28 -1.31 2.81 3.00; H29 -2.12 3.52 2.77; H30 -0.36 3.32 2.86; H31 -1.40 2.49 4.06; C32 0.22 -0.53 3.89; O33 0.37 -0.89 4.99; C34 0.33 -2.05 1.61; O35 -0.19 -3.02 2.17; Al(s) -0.86 -0.80 -0.18; Al(s) 1.61 1.05 0.07; Ru(s) -0.88 1.79 0.07; Ru(s) 1.58 -1.70 0.11; Ru(s) 1.69 3.63 0.10; Ru(s) 4.05 0.00 0.07; Ru(s) -3.22 0.12 0.22; Ru(s) -0.78 -3.43 0.04"}}, "notes": ["Whatever has over nine atoms other than H is in a wider cell than the rest. Each energy is taken against its own cell's clean slab."], "run_times": ["a search for a fragment's poses with the learned potential PET-MAD (147 atoms): 2,338 s on 16 vCPUs (Intel Xeon).", "a search for a step's saddles with the learned potential PET-MAD (147 atoms): 2,492 s on 16 vCPUs (Intel Xeon).", "rev-vdW-DF2 search for a saddle and its ends in our DFT code, with the learned potential PET-MAD choosing the steps, 2 runs (147 atoms): 928 to 1,085 s each on 16 vCPUs (AMD EPYC, Intel Xeon).", "rev-vdW-DF2 relaxation of a slab in our DFT code (112 atoms): 59 s on 16 vCPUs (Intel Xeon).", "rev-vdW-DF2 single point on a slab in our DFT code, with a search for lower electronic states, 3 runs (112 to 147 atoms): 43 to 1,091 s each on 16 vCPUs (AMD EPYC, Intel Xeon).", "r²SCAN+rVV10 single point on a slab in our DFT code, with a search for lower electronic states, 2 runs (112 to 147 atoms): 177 to 272 s each on 16 vCPUs (AMD EPYC).", "optB88-vdW single point on a slab in our DFT code, with a search for lower electronic states, 2 runs (112 to 147 atoms): 120 to 302 s each on 16 vCPUs (AMD EPYC, Intel Xeon).", "RPBE single point on a slab in our DFT code, with a search for lower electronic states, 2 runs (112 to 147 atoms): 69 to 79 s each on 16 vCPUs (AMD EPYC).", "searches for saddles and their ends with a learned potential, and not DFT (147 atoms): 48 s on one shared H100.", "rev-vdW-DF2 force constants of an adsorbate by finite differences in our DFT code, 6 runs (147 atoms): 962 to 1,589 s each on 16 vCPUs (AMD EPYC, Intel Xeon)."]}